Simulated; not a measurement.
{"formula": "GdAu2(SO4)4", "space_group": "C2/m", "property": "relaxed structure and formation energy", "method": {"name": "r²SCAN", "program": "dft", "known_error": "On oxides and halides in our tests, it missed measured formation enthalpies by 0.07 eV per atom and volumes by 1% on average. Its competing phases and elements may have used any of our builds. Put on one zero, their energies agreed within 0.13 meV per atom in nine of ten, but about one magnetic run in fifty ended in another state."}, "notes": ["A learned potential took the relaxation's first steps, and DFT finished it. No distortion of lower symmetry was looked for, except any that an order of spins or orbitals brings, so the crystal may be unstable against one.", "The values with spin–orbit coupling rest on a further run, with no atom moved and the spins started along c. All the others leave it out.", "The hull is built from a list of measured and predicted phases of these elements, in the same method. Most of those were relaxed by a learned potential and then loosely by DFT, which in a few left the potential's cell as it was.", "In our tests the cohesive energies of 22 transition metals missed by 0.4 eV per atom on average, and a compound carries its elements' errors in proportion.", "A label such as Au1 counts that element's sites, in the structure's order.", "Our list of phases has no other structure of this formula, so none was compared.", "r²SCAN can choose the wrong magnetic order, or give one to a crystal that really has none."], "caution": "Some of these results are doubtful; see the notes after them.", "structure": {"cell": {"a": 8.914, "b": 8.913, "c": 8.607, "beta": 108.51}, "sites": [["Gd", "2a", 0, 0, 0], ["Au", "2c", 0, 0, 0.5], ["Au", "2d", 0, 0.5, 0.5], ["S", "8j", 0.1715, 0.2512, 0.7415], ["O", "8j", 0.0241, 0.3497, 0.6789], ["O", "8j", 0.1409, 0.1594, 0.8682], ["O", "8j", 0.1854, 0.1584, 0.6035], ["O", "8j", 0.1879, 0.1555, 0.1996]], "relaxed_in": "r²SCAN", "before_relaxation": {"source": "a guess, made by putting other elements into another crystal's structure, and relaxing or resizing it with learned potentials", "space_group": "C2/m", "cell": {"a": 9.116, "b": 8.835, "c": 9.032, "beta": 112.08}, "sites": [["Gd", "2a", 0, 0, 0], ["Au", "2c", 0, 0, 0.5], ["Au", "2d", 0, 0.5, 0.5], ["S", "8j", 0.1523, 0.25, 0.747], ["O", "8j", 0.0079, 0.3487, 0.6719], ["O", "8j", 0.1171, 0.1568, 0.8613], ["O", "8j", 0.1724, 0.1539, 0.617], ["O", "8j", 0.2048, 0.1611, 0.1865]]}}, "values": {"formation_energy_eV_per_atom": -1.426, "energy_above_hull_meV_per_atom": 0, "cohesive_energy_eV_per_atom": 4.39, "band_gap_eV": 0.78, "gap_is_direct": false, "least_direct_gap_eV": 0.87, "density_g_per_cm3": 4.79, "volume_Å3_per_atom": 14.1, "magnetic_order": "ferromagnetic", "kind_of_order_is_decided_in_this_method": false, "net_moment_μB_per_formula_unit": 8.0, "formation_energy_with_spin_orbit_eV_per_atom": -1.429, "band_gap_with_spin_orbit_eV": 0.74, "dimensions_of_bonding": 3, "is_polar": false, "nearest_neighbours_Å": {"S–O": 1.45, "Au–O": 2.0, "Gd–O": 2.41}, "neighbours": {"Gd": "8 O (4 at 2.41 and 4 at 2.42 Å) [GdO₈ cube]", "Au1": "4 O at 2.14 Å [AuO₄ square, angles 83 to 97°]", "Au2": "4 O at 2.00 Å [AuO₄ square, angles 84 to 96°]", "S": "4 O at 1.45 to 1.53 Å", "O1 and O3": "1 S at 1.48 to 1.53 Å and 1 Au at 2.00 to 2.14 Å (S–O–Au 117 to 122°)", "O2 and O4": "1 S at 1.45 to 1.46 Å and 1 Gd at 2.41 to 2.42 Å"}, "lowest_mixture_of_other_formulas": [{"formula": "AuSO4", "space_group": "Pbca", "share_of_atoms": 0.522, "formation_energy_eV_per_atom": -0.924, "structure_is_from": "the Materials Project"}, {"formula": "Gd2(SO4)3", "space_group": "C2/c", "share_of_atoms": 0.37, "formation_energy_eV_per_atom": -2.289, "structure_is_by_analogy": true}, {"formula": "SO3", "space_group": "P2_1/c", "share_of_atoms": 0.087, "formation_energy_eV_per_atom": -1.117, "structure_is_from": "the Materials Project"}, {"formula": "O2", "space_group": "C2/m", "share_of_atoms": 0.022, "formation_energy_eV_per_atom": -0.028, "structure_is_from": "the Materials Project"}], "energy_above_that_mixture_meV_per_atom": 0}, "notes_on_the_results": {"notes": ["Another state ties with parallel spins, which are shown by convention.", "The lowest orders that were compared lie within 1 meV per magnetic atom of each other, so in this method the crystal would order only below about 10 K, if at all, unless other pairs of spins couple more strongly.", "Through its 8 O, Gd shares corners with 8 S. Through its 4 O, each Au shares corners with 4 S. Through its 4 O, S shares corners with 2 Gd and 2 Au.", "The formation energy is relative to ferromagnetic hcp Gd, fcc Au, orthorhombic S₈ and O₂ molecules.", "The magnetic order is undecided, since the lowest states are too close to rank with confidence.", "The band gap is indirect, from the zone-boundary point k = (1, 0, −0.5) to the zone-boundary point k = (0.5, 0.5, −0.5). Both edges of the gap belong to the majority spin. The least direct gap within one spin lies at the zone-boundary point k = (0.5, 0.5, −0.5). Here k is in the reciprocal axes of the conventional cell.", "Without a U, the gap in r²SCAN of a compound with moments on an open d shell can be several times too narrow."]}, "run_times": {"relaxation_and_ground_state": ["The learned potential PET-OMat, first guess at the structure, which DFT may not use (23 atoms): 13 s on 4 vCPUs (AMD EPYC).", "r²SCAN single point (23 atoms, 32 k-points, spin-polarised): 33 s on 4 vCPUs (Intel Xeon).", "r²SCAN single point, 19 runs (spin-polarised): from 8 s (23 atoms, 48 k-points, light settings) to 51 s (23 atoms, 144 k-points) on 16 vCPUs, summing to 7.1 min.", "r²SCAN relaxation, 2 runs (23 atoms, spin-polarised): 19 s (64 k-points, 2 steps) and 58 s (128 k-points, 11 steps) on 16 vCPUs (Intel Xeon).", "r²SCAN single point with band energies, 3 runs (23 atoms, spin-polarised): from 15 s (45 k-points, bands at 18 k-points) to 25 s (144 k-points, bands at 132 k-points) on 16 vCPUs, summing to 59 s.", "r²SCAN+SOC single point with band energies (23 atoms, 45 k-points, bands at 18 k-points): 62 s on 16 vCPUs (Intel Xeon).", "Together these used 2.8 vCPU-hours."]}}